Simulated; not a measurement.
{"formula": "Ni3Rh4Ir2", "space_group": "C2/m", "property": "plasma frequency and Fermi velocity", "method": {"name": "r²SCAN", "program": "The DFT code and BoltzTraP2 26.3.1", "known_error": "In our tests on 28 metals, its plasma frequencies missed the measured ones by 13% in the median and were mostly too high, most of all in the magnets Fe and FeSn, at 1.7 and 2.6 times the measured."}, "notes": ["The sums over the Fermi surface are at 300 K, without spin–orbit coupling. The plasma frequency is Drude's, unscreened. All electrons are taken to have one mean free path λ, which isn't calculated. Correlations that make electrons heavier are left out.", "These are the figures of the magnetic order that is given, and can change much with that order.", "The remaining notes are on the crystal's structure and ground state.", "r²SCAN can give a metal moments that are too large, or that the real one lacks, and can choose the wrong order."], "caution": "Some of these results are doubtful; see the notes after them.", "values": {"plasma_frequency_eV": 4.74, "rms_fermi_velocity_1e5_m_per_s": 3.03, "resistivity_times_mean_free_path_1e-16_ohm_m2": 7.47, "lowest_plasma_frequency_eV": 4.44, "highest_plasma_frequency_eV": 4.96, "resistivity_times_mean_free_path_along_best_axis_1e-16_ohm_m2": 6.83, "resistivity_times_mean_free_path_along_worst_axis_1e-16_ohm_m2": 8.19, "spin_polarisation_of_current_percent": -24}, "structure": {"cell": {"a": 8.376, "b": 3.715, "c": 7.908, "beta": 108.89}, "sites": [["Ni", "2a", 0, 0, 0], ["Ni", "4i", 0.3324, 0, 0.4439], ["Rh", "4i", 0.0023, 0, 0.3401], ["Rh", "4i", 0.3355, 0, 0.7766], ["Ir", "4i", 0.3332, 0, 0.1121]], "relaxed_in": "r²SCAN", "starting_structure": "a calculated one from the Alexandria database"}, "ground_state": {"method": "r²SCAN", "program": "dft", "energy_above_hull_meV_per_atom": 36, "magnetic_order": "ferromagnetic"}, "notes_on_the_results": {"notes": ["The plasma frequency is 4.96 eV along b, 4.80 at 12° from [101] and 4.44 at 9° from [10−1], with a root mean square of 4.74.", "The resistivity times λ is 6.83 × 10⁻¹⁶ Ω m² along b, 7.53 at 3° from [101] and 8.19 at 6° from [10−1], with a harmonic mean of 7.47.", "The mean plasma frequency is 2.91 eV for the majority spin and 3.74 eV for the minority spin, which add in squares. In these sums the two spins have 0.52 and 0.69 states per eV and atom, with root-mean-square velocities of 2.84 and 3.16 × 10⁵ m/s. With one relaxation time, the current's spin polarisation is 24%, in favour of the minority spin.", "A check of the slopes at some points suggests that the interpolation makes the plasma frequency about 6% too low."]}, "run_times": {"this_property": ["r²SCAN single point with band energies, 40 runs (9 atoms, 882 k-points, spin-polarised): from 20 s (bands at 184 k-points) to 1.7 min (bands at 452 k-points) on 16 vCPUs, summing to 29 min.", "BoltzTraP2, band interpolation and Boltzmann transport, 3 runs (9 atoms): from 6 s (20 bands, 184 irreducible k-points) to 12 s (21 bands, 1,320 irreducible k-points) on 4 vCPUs (AMD EPYC), summing to 25 s.", "BoltzTraP2, band interpolation and Boltzmann transport, 2 runs (9 atoms, 21 bands): 57 s (3,629 irreducible k-points) and 5.5 min (9,928 irreducible k-points) on 32 vCPUs (AMD EPYC).", "Together these used 11 vCPU-hours."]}}